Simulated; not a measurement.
{"formula": "CrHfF6", "space_group": "I4/mmm", "property": "band gap and magnetic moments under pressure", "method": {"name": "r²SCAN+U (U = 1 eV on Cr), from cells of slightly less and more volume with the shape and atoms relaxed, at 0 K", "program": "dft", "known_error": "In our tests of r²SCAN on nine mostly stiff crystals without moments, the gap's dE/d ln V was on average 1.0 eV from the measured one and its dE/dP 7 meV per GPa, though a soft crystal's error per GPa can be many times that, and those tests say nothing of a magnet's slopes."}, "notes": ["The slopes leave out spin–orbit coupling, which can change them.", "The remaining notes are on the crystal's structure and ground state.", "In our tests on five chlorides and bromides, the gap in r²SCAN with a U was up to 1.5 eV too narrow. We have tested no fluoride, whose gap may be several eV too narrow.", "r²SCAN+U can choose the wrong magnetic order, or give one to a crystal that really has none."], "caution": "Some of these results are doubtful; see the notes after them.", "values": {"gap_slope_with_pressure_meV_per_GPa": -58.7, "gap_slope_with_log_volume_eV": 4.0, "least_direct_gap_slope_with_log_volume_eV": 3.66, "log_moment_slope_with_log_volume": 0.05, "hydrostatic_bulk_modulus_GPa": 68.1}, "structure": {"cell": {"a": 5.682, "c": 8.57}, "sites": [["Cr", "2a", 0, 0, 0], ["Hf", "2b", 0, 0, 0.5], ["F", "4e", 0, 0, 0.2693], ["F", "8h", 0.2495, 0.2495, 0]], "relaxed_in": "r²SCAN+U (U = 1 eV on Cr)", "starting_structure": "a calculated one, made by putting other elements into a structure from the Materials Project or the Crystallography Open Database and relaxing it with the learned potential PET-OMat"}, "ground_state": {"method": "r²SCAN+U", "program": "dft", "energy_above_hull_meV_per_atom": 34, "band_gap_eV": 1.79, "band_gap_with_spin_orbit_eV": 1.79, "magnetic_order": "antiferromagnetic"}, "notes_on_the_results": {"notes": ["With 2% less and more volume (steps of 0.02 in ln V), and the shape and atoms relaxed, in the same magnetic order, the pressure changes by +1.47 and −1.26 GPa, which is a bulk modulus of 68.1 GPa. Each 1% of volume changes a by 0.22% and c by 0.56%.", "The r²SCAN+U gap changes by −82 meV when squeezed and by +78 meV when stretched, so dE/d ln V is 4.00 eV and dE/dP is −58.7 meV per GPa.", "The least direct gap changes by −75 meV when squeezed and by +71 meV when stretched, so its dE/d ln V is 3.66 eV and its dE/dP is −53.8 meV per GPa.", "The integral of the spin density's size, which is 0.51 μB per atom, changes by −0.11% when squeezed and by +0.11% when stretched, so d ln m/d ln V is 0.05.", "Its elastic constants didn't settle whether the structure is mechanically stable, and these results are for it with its symmetry kept.", "The remaining notes are on the crystal's structure and ground state.", "The lowest calculated mixture of competing phases rests on the fitted energy of Cr, with which that metal's compounds are usually off by 0.1 eV for each of its atoms, and seldom by over 0.3. Alloys and other metal-rich compounds of Cr are left out in r²SCAN+U, and one of them might lower the mixture."]}, "run_times": {"this_property": ["r²SCAN+U relaxation in a fixed cell, 8 runs (16 atoms, 150 k-points, spin-polarised): from 17 s (1 step) to 32 s (4 steps) on 16 vCPUs (AMD EPYC), summing to 3.0 min.", "r²SCAN+U single point with band energies, 3 runs (16 atoms, 150 k-points, bands at 42 k-points, spin-polarised): 9 to 16 s each on 16 vCPUs (AMD EPYC), summing to 38 s.", "Together these used 59 vCPU-minutes."]}}